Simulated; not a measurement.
{"series": "A film of a polar (Pca2₁) fluorite-type crystal (001), 8 cation planes thick, at the polar bulk's lattice, on Ti-ended TiN(111) and under W(110)", "what_changes": "the film", "about": "These values are gathered from the members' own records, and the series may have further members that aren't given here. A pair of members is compared in the methods that have both. The methods disagree on it if two put it in opposite orders, each by more than any stated margin, and it's otherwise too close to tell if one is within that margin. Signs are counted likewise. A percentage is null where the mean size is within the margin. Agreement between methods doesn't show that they're right.", "quantities": [{"quantity": "the electron barrier at the top electrode, with the polarisation pointing towards it, with HSE06's band edges, in eV", "methods_and_checks": ["Each is a shorted, periodic stack at 0 K, relaxed in r²SCAN+rVV10 in VASP from one domain, with interfaces that the learned potential PET-MAD proposed. The other methods are single points on that structure. The electrodes are strained onto the film, by amounts and in cells that can differ between members. An alloy is one ordered arrangement. A stack with an electrode of pure Fe, Co or Ni has collinear spin, and any other has no spin, even if it's magnetic. A barrier is the distance from the Fermi level to the film's band edge, extrapolated to its outermost cations along the straight line of the electrostatic potential at its middle's atoms, whose slope is the field. In a polar (001) fluorite that line is fitted with a tail from each face, which falls to 31% a plane, so its field is the one that the middle would have without the faces' distortions. The values with HSE06's edges are r²SCAN+rVV10's, moved by HSE06's shift of the edge in the film's bulk, so for one bulk their changes are r²SCAN+rVV10's own. These ideal interfaces miss our marks against measured ones, which are rough, oxidised and full of defects. Our 52 barriers with HSE06's edges are a mean of 0.6 eV (28%) off, counting three that we couldn't calculate as wholly wrong, and their changes between electrodes 0.47 eV (94%), with 71% of signs right. In GaN the Fermi level always came out too near the valence band, by up to 1.2 eV. In our own tests, HSE06 in the whole stack differed from its edges alone by a mean of 0.15 eV, and by up to 0.7 (25%). An electrode twice as thick moved two stacks' barriers by up to 0.07 eV (3%), and Quantum ESPRESSO matched VASP's PBEsol barriers to a mean of 0.01 eV (under 1%). Faces of nearly the same energy can have very different barriers, and the search can miss a lower one. Between HfO₂, Hf₀.₅Zr₀.₅O₂ and ZrO₂ on one electrode, beyond the usual shift between those films, 30% of the barriers differed by over 0.25 eV (14% of their mean), and the worst by 2.5 eV, which can reverse the change on switching. So such a difference may come from the face that was found, and not from the film or electrode."], "members": [{"member": "Hf₀.₅Zr₀.₅O₂", "note": "Its cell has 79 Å², with an electrode strained by up to 2%. The film is reconstructed at the face that the polarisation points towards, which can move a barrier by several tenths of an eV.", "HSE06's edges on r²SCAN+rVV10's line-up": 2.44}, {"member": "ZrO₂", "note": "Its cell has 80 Å², with an electrode strained by up to 3%. The film is reconstructed at the face that the polarisation points towards, which can move a barrier by several tenths of an eV.", "HSE06's edges on r²SCAN+rVV10's line-up": 2.34}]}, {"quantity": "the electron barrier at the top electrode, with the polarisation pointing towards it, in eV", "methods_and_checks": ["Each is a shorted, periodic stack at 0 K, relaxed in r²SCAN+rVV10 in VASP from one domain, with interfaces that the learned potential PET-MAD proposed. The other methods are single points on that structure. The electrodes are strained onto the film, by amounts and in cells that can differ between members. An alloy is one ordered arrangement. A stack with an electrode of pure Fe, Co or Ni has collinear spin, and any other has no spin, even if it's magnetic. A barrier is the distance from the Fermi level to the film's band edge, extrapolated to its outermost cations along the straight line of the electrostatic potential at its middle's atoms, whose slope is the field. In a polar (001) fluorite that line is fitted with a tail from each face, which falls to 31% a plane, so its field is the one that the middle would have without the faces' distortions. These ideal interfaces miss our marks against measured ones, which are rough, oxidised and full of defects. Our 52 barriers with HSE06's edges are a mean of 0.6 eV (28%) off, counting three that we couldn't calculate as wholly wrong, and their changes between electrodes 0.47 eV (94%), with 71% of signs right. In GaN the Fermi level always came out too near the valence band, by up to 1.2 eV. In our own tests, HSE06 in the whole stack differed from its edges alone by a mean of 0.15 eV, and by up to 0.7 (25%). An electrode twice as thick moved two stacks' barriers by up to 0.07 eV (3%), and Quantum ESPRESSO matched VASP's PBEsol barriers to a mean of 0.01 eV (under 1%). Faces of nearly the same energy can have very different barriers, and the search can miss a lower one. Between HfO₂, Hf₀.₅Zr₀.₅O₂ and ZrO₂ on one electrode, beyond the usual shift between those films, 30% of the barriers differed by over 0.25 eV (14% of their mean), and the worst by 2.5 eV, which can reverse the change on switching. So such a difference may come from the face that was found, and not from the film or electrode."], "members": [{"member": "Hf₀.₅Zr₀.₅O₂", "note": "Its cell has 79 Å², with an electrode strained by up to 2%. The film is reconstructed at the face that the polarisation points towards, which can move a barrier by several tenths of an eV.", "r²SCAN+rVV10": 2.02, "PBEsol": 1.75, "LDA": 1.68, "RPBE": 1.82, "TASK": 2.39}, {"member": "ZrO₂", "note": "Its cell has 80 Å², with an electrode strained by up to 3%. The film is reconstructed at the face that the polarisation points towards, which can move a barrier by several tenths of an eV.", "r²SCAN+rVV10": 1.93, "PBEsol": 1.65, "LDA": 1.61, "RPBE": 1.72, "TASK": 2.26}], "agreement": {"margin": 0.05, "all methods": {"on_each_member's_sign": {"agree": 2, "disagree": 0}, "on_each_pair's_order": {"agree": 1, "disagree": 0}}, "PBEsol against r²SCAN+rVV10": {"on_each_member's_sign": {"agree": 2, "disagree": 0}, "on_each_pair's_order": {"agree": 1, "disagree": 0}, "mean_difference": -0.275, "mean_absolute_difference_as_percent_of_the_mean_size": 13.9, "mean_absolute_difference_in_changes_between_members_as_percent_of_their_mean_size": 11.1}, "LDA against r²SCAN+rVV10": {"on_each_member's_sign": {"agree": 2, "disagree": 0}, "on_each_pair's_order": {"agree": 1, "disagree": 0}, "mean_difference": -0.33, "mean_absolute_difference_as_percent_of_the_mean_size": 16.7, "mean_absolute_difference_in_changes_between_members_as_percent_of_their_mean_size": 22.2}, "RPBE against r²SCAN+rVV10": {"on_each_member's_sign": {"agree": 2, "disagree": 0}, "on_each_pair's_order": {"agree": 1, "disagree": 0}, "mean_difference": -0.205, "mean_absolute_difference_as_percent_of_the_mean_size": 10.4, "mean_absolute_difference_in_changes_between_members_as_percent_of_their_mean_size": 11.1}, "TASK against r²SCAN+rVV10": {"on_each_member's_sign": {"agree": 2, "disagree": 0}, "on_each_pair's_order": {"agree": 1, "disagree": 0}, "mean_difference": 0.35, "mean_absolute_difference_as_percent_of_the_mean_size": 17.7, "mean_absolute_difference_in_changes_between_members_as_percent_of_their_mean_size": 44.4}}}, {"quantity": "the electron barrier at the top electrode, with the polarisation pointing away from it, with HSE06's band edges, in eV", "methods_and_checks": ["Each is a shorted, periodic stack at 0 K, relaxed in r²SCAN+rVV10 in VASP from one domain, with interfaces that the learned potential PET-MAD proposed. The other methods are single points on that structure. The electrodes are strained onto the film, by amounts and in cells that can differ between members. An alloy is one ordered arrangement. A stack with an electrode of pure Fe, Co or Ni has collinear spin, and any other has no spin, even if it's magnetic. A barrier is the distance from the Fermi level to the film's band edge, extrapolated to its outermost cations along the straight line of the electrostatic potential at its middle's atoms, whose slope is the field. In a polar (001) fluorite that line is fitted with a tail from each face, which falls to 31% a plane, so its field is the one that the middle would have without the faces' distortions. The values with HSE06's edges are r²SCAN+rVV10's, moved by HSE06's shift of the edge in the film's bulk, so for one bulk their changes are r²SCAN+rVV10's own. These ideal interfaces miss our marks against measured ones, which are rough, oxidised and full of defects. Our 52 barriers with HSE06's edges are a mean of 0.6 eV (28%) off, counting three that we couldn't calculate as wholly wrong, and their changes between electrodes 0.47 eV (94%), with 71% of signs right. In GaN the Fermi level always came out too near the valence band, by up to 1.2 eV. In our own tests, HSE06 in the whole stack differed from its edges alone by a mean of 0.15 eV, and by up to 0.7 (25%). An electrode twice as thick moved two stacks' barriers by up to 0.07 eV (3%), and Quantum ESPRESSO matched VASP's PBEsol barriers to a mean of 0.01 eV (under 1%). Faces of nearly the same energy can have very different barriers, and the search can miss a lower one. Between HfO₂, Hf₀.₅Zr₀.₅O₂ and ZrO₂ on one electrode, beyond the usual shift between those films, 30% of the barriers differed by over 0.25 eV (14% of their mean), and the worst by 2.5 eV, which can reverse the change on switching. So such a difference may come from the face that was found, and not from the film or electrode."], "members": [{"member": "Hf₀.₅Zr₀.₅O₂", "note": "Its cell has 79 Å², with an electrode strained by up to 2%. The film is reconstructed at the face that the polarisation points towards, which can move a barrier by several tenths of an eV.", "HSE06's edges on r²SCAN+rVV10's line-up": 1.82}, {"member": "ZrO₂", "note": "Its cell has 80 Å², with an electrode strained by up to 3%. The film is reconstructed at the face that the polarisation points towards, which can move a barrier by several tenths of an eV.", "HSE06's edges on r²SCAN+rVV10's line-up": 1.85}]}, {"quantity": "the electron barrier at the top electrode, with the polarisation pointing away from it, in eV", "methods_and_checks": ["Each is a shorted, periodic stack at 0 K, relaxed in r²SCAN+rVV10 in VASP from one domain, with interfaces that the learned potential PET-MAD proposed. The other methods are single points on that structure. The electrodes are strained onto the film, by amounts and in cells that can differ between members. An alloy is one ordered arrangement. A stack with an electrode of pure Fe, Co or Ni has collinear spin, and any other has no spin, even if it's magnetic. A barrier is the distance from the Fermi level to the film's band edge, extrapolated to its outermost cations along the straight line of the electrostatic potential at its middle's atoms, whose slope is the field. In a polar (001) fluorite that line is fitted with a tail from each face, which falls to 31% a plane, so its field is the one that the middle would have without the faces' distortions. These ideal interfaces miss our marks against measured ones, which are rough, oxidised and full of defects. Our 52 barriers with HSE06's edges are a mean of 0.6 eV (28%) off, counting three that we couldn't calculate as wholly wrong, and their changes between electrodes 0.47 eV (94%), with 71% of signs right. In GaN the Fermi level always came out too near the valence band, by up to 1.2 eV. In our own tests, HSE06 in the whole stack differed from its edges alone by a mean of 0.15 eV, and by up to 0.7 (25%). An electrode twice as thick moved two stacks' barriers by up to 0.07 eV (3%), and Quantum ESPRESSO matched VASP's PBEsol barriers to a mean of 0.01 eV (under 1%). Faces of nearly the same energy can have very different barriers, and the search can miss a lower one. Between HfO₂, Hf₀.₅Zr₀.₅O₂ and ZrO₂ on one electrode, beyond the usual shift between those films, 30% of the barriers differed by over 0.25 eV (14% of their mean), and the worst by 2.5 eV, which can reverse the change on switching. So such a difference may come from the face that was found, and not from the film or electrode."], "members": [{"member": "Hf₀.₅Zr₀.₅O₂", "note": "Its cell has 79 Å², with an electrode strained by up to 2%. The film is reconstructed at the face that the polarisation points towards, which can move a barrier by several tenths of an eV.", "r²SCAN+rVV10": 1.4, "PBEsol": 1.18, "LDA": 1.12, "RPBE": 1.24, "TASK": 1.69}, {"member": "ZrO₂", "note": "Its cell has 80 Å², with an electrode strained by up to 3%. The film is reconstructed at the face that the polarisation points towards, which can move a barrier by several tenths of an eV.", "r²SCAN+rVV10": 1.44, "PBEsol": 1.22, "LDA": 1.18, "RPBE": 1.26, "TASK": 1.72}], "agreement": {"margin": 0.05, "all methods": {"on_each_member's_sign": {"agree": 2, "disagree": 0}, "on_each_pair's_order": {"agree": 0, "disagree": 0, "too_close_to_tell": 1}}, "PBEsol against r²SCAN+rVV10": {"on_each_member's_sign": {"agree": 2, "disagree": 0}, "on_each_pair's_order": {"agree": 0, "disagree": 0, "too_close_to_tell": 1}, "mean_difference": -0.22, "mean_absolute_difference_as_percent_of_the_mean_size": 15.5, "mean_absolute_difference_in_changes_between_members_as_percent_of_their_mean_size": null}, "LDA against r²SCAN+rVV10": {"on_each_member's_sign": {"agree": 2, "disagree": 0}, "on_each_pair's_order": {"agree": 0, "disagree": 0, "too_close_to_tell": 1}, "mean_difference": -0.27, "mean_absolute_difference_as_percent_of_the_mean_size": 19.0, "mean_absolute_difference_in_changes_between_members_as_percent_of_their_mean_size": null}, "RPBE against r²SCAN+rVV10": {"on_each_member's_sign": {"agree": 2, "disagree": 0}, "on_each_pair's_order": {"agree": 0, "disagree": 0, "too_close_to_tell": 1}, "mean_difference": -0.17, "mean_absolute_difference_as_percent_of_the_mean_size": 12.0, "mean_absolute_difference_in_changes_between_members_as_percent_of_their_mean_size": null}, "TASK against r²SCAN+rVV10": {"on_each_member's_sign": {"agree": 2, "disagree": 0}, "on_each_pair's_order": {"agree": 0, "disagree": 0, "too_close_to_tell": 1}, "mean_difference": 0.285, "mean_absolute_difference_as_percent_of_the_mean_size": 20.1, "mean_absolute_difference_in_changes_between_members_as_percent_of_their_mean_size": null}}}, {"quantity": "the upward polarisation in the film's middle, as a share of the bulk's at the same strain, after relaxing from the upward state", "methods_and_checks": ["Each is a shorted, periodic stack at 0 K, relaxed in r²SCAN+rVV10 in VASP from one domain, with interfaces that the learned potential PET-MAD proposed. The other methods are single points on that structure. The electrodes are strained onto the film, by amounts and in cells that can differ between members. An alloy is one ordered arrangement. A stack with an electrode of pure Fe, Co or Ni has collinear spin, and any other has no spin, even if it's magnetic. The barriers' changes on switching also miss our mark. Eight are a mean of 0.7 eV (130%) from measured ones, which is worse than guessing no change. SrRuO₃'s screening length on BaTiO₃ is 2.1 and 3.4 times two measured ones. An electrode twice as thick moved two stacks' changes by 0.05 eV (14 and 10%). Faces of nearly the same energy can have very different barriers, and the search can miss a lower one. Between HfO₂, Hf₀.₅Zr₀.₅O₂ and ZrO₂ on one electrode, beyond the usual shift between those films, 30% of the barriers differed by over 0.25 eV (14% of their mean), and the worst by 2.5 eV, which can reverse the change on switching. So such a difference may come from the face that was found, and not from the film or electrode."], "members": [{"member": "Hf₀.₅Zr₀.₅O₂", "note": "Its cell has 79 Å², with an electrode strained by up to 2%. The film is reconstructed at the face that the polarisation points towards, which can move a barrier by several tenths of an eV.", "r²SCAN+rVV10": 1.15}, {"member": "ZrO₂", "note": "Its cell has 80 Å², with an electrode strained by up to 3%. The film is reconstructed at the face that the polarisation points towards, which can move a barrier by several tenths of an eV.", "r²SCAN+rVV10": 1.17}]}, {"quantity": "the downward polarisation in the film's middle, as a share of the bulk's at the same strain, after relaxing from the downward state", "methods_and_checks": ["Each is a shorted, periodic stack at 0 K, relaxed in r²SCAN+rVV10 in VASP from one domain, with interfaces that the learned potential PET-MAD proposed. The other methods are single points on that structure. The electrodes are strained onto the film, by amounts and in cells that can differ between members. An alloy is one ordered arrangement. A stack with an electrode of pure Fe, Co or Ni has collinear spin, and any other has no spin, even if it's magnetic. The barriers' changes on switching also miss our mark. Eight are a mean of 0.7 eV (130%) from measured ones, which is worse than guessing no change. SrRuO₃'s screening length on BaTiO₃ is 2.1 and 3.4 times two measured ones. An electrode twice as thick moved two stacks' changes by 0.05 eV (14 and 10%). Faces of nearly the same energy can have very different barriers, and the search can miss a lower one. Between HfO₂, Hf₀.₅Zr₀.₅O₂ and ZrO₂ on one electrode, beyond the usual shift between those films, 30% of the barriers differed by over 0.25 eV (14% of their mean), and the worst by 2.5 eV, which can reverse the change on switching. So such a difference may come from the face that was found, and not from the film or electrode."], "members": [{"member": "Hf₀.₅Zr₀.₅O₂", "note": "Its cell has 79 Å², with an electrode strained by up to 2%. The film is reconstructed at the face that the polarisation points towards, which can move a barrier by several tenths of an eV.", "r²SCAN+rVV10": 0.82}, {"member": "ZrO₂", "note": "Its cell has 80 Å², with an electrode strained by up to 3%. The film is reconstructed at the face that the polarisation points towards, which can move a barrier by several tenths of an eV.", "r²SCAN+rVV10": 0.78}]}, {"quantity": "the top electrode's electron barrier with the polarisation pointing away from it, less that with it pointing towards it, in eV", "methods_and_checks": ["Each is a shorted, periodic stack at 0 K, relaxed in r²SCAN+rVV10 in VASP from one domain, with interfaces that the learned potential PET-MAD proposed. The other methods are single points on that structure. The electrodes are strained onto the film, by amounts and in cells that can differ between members. An alloy is one ordered arrangement. A stack with an electrode of pure Fe, Co or Ni has collinear spin, and any other has no spin, even if it's magnetic. A barrier is the distance from the Fermi level to the film's band edge, extrapolated to its outermost cations along the straight line of the electrostatic potential at its middle's atoms, whose slope is the field. In a polar (001) fluorite that line is fitted with a tail from each face, which falls to 31% a plane, so its field is the one that the middle would have without the faces' distortions. A cubic electrode on a perovskite starts from one registry in both polarities, and otherwise each polarity has its own lowest interfaces. A change in their bonding can outweigh the imperfect screening, and reverse the sign. The barriers' changes on switching also miss our mark. Eight are a mean of 0.7 eV (130%) from measured ones, which is worse than guessing no change. SrRuO₃'s screening length on BaTiO₃ is 2.1 and 3.4 times two measured ones. An electrode twice as thick moved two stacks' changes by 0.05 eV (14 and 10%). Faces of nearly the same energy can have very different barriers, and the search can miss a lower one. Between HfO₂, Hf₀.₅Zr₀.₅O₂ and ZrO₂ on one electrode, beyond the usual shift between those films, 30% of the barriers differed by over 0.25 eV (14% of their mean), and the worst by 2.5 eV, which can reverse the change on switching. So such a difference may come from the face that was found, and not from the film or electrode."], "members": [{"member": "Hf₀.₅Zr₀.₅O₂", "note": "Its cell has 79 Å², with an electrode strained by up to 2%. The film is reconstructed at the face that the polarisation points towards, which can move a barrier by several tenths of an eV.", "r²SCAN+rVV10": -0.62, "PBEsol": -0.58, "LDA": -0.56, "RPBE": -0.58, "TASK": -0.7}, {"member": "ZrO₂", "note": "Its cell has 80 Å², with an electrode strained by up to 3%. The film is reconstructed at the face that the polarisation points towards, which can move a barrier by several tenths of an eV.", "r²SCAN+rVV10": -0.48, "PBEsol": -0.44, "LDA": -0.43, "RPBE": -0.45, "TASK": -0.55}], "agreement": {"margin": 0.05, "all methods": {"on_each_member's_sign": {"agree": 2, "disagree": 0}, "on_each_pair's_order": {"agree": 1, "disagree": 0}}, "PBEsol against r²SCAN+rVV10": {"on_each_member's_sign": {"agree": 2, "disagree": 0}, "on_each_pair's_order": {"agree": 1, "disagree": 0}, "mean_difference": 0.04, "mean_absolute_difference_as_percent_of_the_mean_size": 7.3, "mean_absolute_difference_in_changes_between_members_as_percent_of_their_mean_size": 0.0}, "LDA against r²SCAN+rVV10": {"on_each_member's_sign": {"agree": 2, "disagree": 0}, "on_each_pair's_order": {"agree": 1, "disagree": 0}, "mean_difference": 0.055, "mean_absolute_difference_as_percent_of_the_mean_size": 10.0, "mean_absolute_difference_in_changes_between_members_as_percent_of_their_mean_size": 7.1}, "RPBE against r²SCAN+rVV10": {"on_each_member's_sign": {"agree": 2, "disagree": 0}, "on_each_pair's_order": {"agree": 1, "disagree": 0}, "mean_difference": 0.035, "mean_absolute_difference_as_percent_of_the_mean_size": 6.4, "mean_absolute_difference_in_changes_between_members_as_percent_of_their_mean_size": 7.1}, "TASK against r²SCAN+rVV10": {"on_each_member's_sign": {"agree": 2, "disagree": 0}, "on_each_pair's_order": {"agree": 1, "disagree": 0}, "mean_difference": -0.075, "mean_absolute_difference_as_percent_of_the_mean_size": 13.6, "mean_absolute_difference_in_changes_between_members_as_percent_of_their_mean_size": 7.1}}}, {"quantity": "the top electrode's effective screening length, in Å", "methods_and_checks": ["Each is a shorted, periodic stack at 0 K, relaxed in r²SCAN+rVV10 in VASP from one domain, with interfaces that the learned potential PET-MAD proposed. The other methods are single points on that structure. The electrodes are strained onto the film, by amounts and in cells that can differ between members. An alloy is one ordered arrangement. A stack with an electrode of pure Fe, Co or Ni has collinear spin, and any other has no spin, even if it's magnetic. A barrier is the distance from the Fermi level to the film's band edge, extrapolated to its outermost cations along the straight line of the electrostatic potential at its middle's atoms, whose slope is the field. In a polar (001) fluorite that line is fitted with a tail from each face, which falls to 31% a plane, so its field is the one that the middle would have without the faces' distortions. The effective screening length is ε₀ times the barrier's change on switching, over the displacement field's. A cubic electrode on a perovskite starts from one registry in both polarities, and otherwise each polarity has its own lowest interfaces. A change in their bonding can outweigh the imperfect screening, and reverse the sign. The barriers' changes on switching also miss our mark. Eight are a mean of 0.7 eV (130%) from measured ones, which is worse than guessing no change. SrRuO₃'s screening length on BaTiO₃ is 2.1 and 3.4 times two measured ones. An electrode twice as thick moved two stacks' changes by 0.05 eV (14 and 10%). Faces of nearly the same energy can have very different barriers, and the search can miss a lower one. Between HfO₂, Hf₀.₅Zr₀.₅O₂ and ZrO₂ on one electrode, beyond the usual shift between those films, 30% of the barriers differed by over 0.25 eV (14% of their mean), and the worst by 2.5 eV, which can reverse the change on switching. So such a difference may come from the face that was found, and not from the film or electrode."], "members": [{"member": "Hf₀.₅Zr₀.₅O₂", "note": "Its cell has 79 Å², with an electrode strained by up to 2%. The film is reconstructed at the face that the polarisation points towards, which can move a barrier by several tenths of an eV.", "r²SCAN+rVV10": -0.051}, {"member": "ZrO₂", "note": "Its cell has 80 Å², with an electrode strained by up to 3%. The film is reconstructed at the face that the polarisation points towards, which can move a barrier by several tenths of an eV.", "r²SCAN+rVV10": -0.04}]}, {"quantity": "the built-in voltage, as the top's electron barrier less the bottom's at no displacement field, in V", "methods_and_checks": ["Each is a shorted, periodic stack at 0 K, relaxed in r²SCAN+rVV10 in VASP from one domain, with interfaces that the learned potential PET-MAD proposed. The other methods are single points on that structure. The electrodes are strained onto the film, by amounts and in cells that can differ between members. An alloy is one ordered arrangement. A stack with an electrode of pure Fe, Co or Ni has collinear spin, and any other has no spin, even if it's magnetic. A barrier is the distance from the Fermi level to the film's band edge, extrapolated to its outermost cations along the straight line of the electrostatic potential at its middle's atoms, whose slope is the field. In a polar (001) fluorite that line is fitted with a tail from each face, which falls to 31% a plane, so its field is the one that the middle would have without the faces' distortions. The four built-in voltages that we checked against measurements were a mean of 1.3 V (about 190%) off, and two had the wrong sign. Faces of nearly the same energy can have very different barriers, and the search can miss a lower one. Between HfO₂, Hf₀.₅Zr₀.₅O₂ and ZrO₂ on one electrode, beyond the usual shift between those films, 30% of the barriers differed by over 0.25 eV (14% of their mean), and the worst by 2.5 eV, which can reverse the change on switching. So such a difference may come from the face that was found, and not from the film or electrode."], "members": [{"member": "Hf₀.₅Zr₀.₅O₂", "note": "Its cell has 79 Å², with an electrode strained by up to 2%. The film is reconstructed at the face that the polarisation points towards, which can move a barrier by several tenths of an eV.", "r²SCAN+rVV10": 0.99, "PBEsol": 0.88, "LDA": 0.84, "RPBE": 0.92, "TASK": 1.12}, {"member": "ZrO₂", "note": "Its cell has 80 Å², with an electrode strained by up to 3%. The film is reconstructed at the face that the polarisation points towards, which can move a barrier by several tenths of an eV.", "r²SCAN+rVV10": 0.95, "PBEsol": 0.8, "LDA": 0.77, "RPBE": 0.83, "TASK": 1.12}], "agreement": {"margin": 0.05, "all methods": {"on_each_member's_sign": {"agree": 2, "disagree": 0}, "on_each_pair's_order": {"agree": 0, "disagree": 0, "too_close_to_tell": 1}}, "PBEsol against r²SCAN+rVV10": {"on_each_member's_sign": {"agree": 2, "disagree": 0}, "on_each_pair's_order": {"agree": 0, "disagree": 0, "too_close_to_tell": 1}, "mean_difference": -0.13, "mean_absolute_difference_as_percent_of_the_mean_size": 13.4, "mean_absolute_difference_in_changes_between_members_as_percent_of_their_mean_size": null}, "LDA against r²SCAN+rVV10": {"on_each_member's_sign": {"agree": 2, "disagree": 0}, "on_each_pair's_order": {"agree": 0, "disagree": 0, "too_close_to_tell": 1}, "mean_difference": -0.165, "mean_absolute_difference_as_percent_of_the_mean_size": 17.0, "mean_absolute_difference_in_changes_between_members_as_percent_of_their_mean_size": null}, "RPBE against r²SCAN+rVV10": {"on_each_member's_sign": {"agree": 2, "disagree": 0}, "on_each_pair's_order": {"agree": 0, "disagree": 0, "too_close_to_tell": 1}, "mean_difference": -0.095, "mean_absolute_difference_as_percent_of_the_mean_size": 9.8, "mean_absolute_difference_in_changes_between_members_as_percent_of_their_mean_size": null}, "TASK against r²SCAN+rVV10": {"on_each_member's_sign": {"agree": 2, "disagree": 0}, "on_each_pair's_order": {"agree": 0, "disagree": 0, "too_close_to_tell": 1}, "mean_difference": 0.15, "mean_absolute_difference_as_percent_of_the_mean_size": 15.5, "mean_absolute_difference_in_changes_between_members_as_percent_of_their_mean_size": null}}}, {"quantity": "the energy polarised upwards less downwards, in J/m²", "methods_and_checks": ["Each is a shorted, periodic stack at 0 K, relaxed in r²SCAN+rVV10 in VASP from one domain, with interfaces that the learned potential PET-MAD proposed. The other methods are single points on that structure. The electrodes are strained onto the film, by amounts and in cells that can differ between members. An alloy is one ordered arrangement. A stack with an electrode of pure Fe, Co or Ni has collinear spin, and any other has no spin, even if it's magnetic. These energies have no measured values to be checked against. Faces of nearly the same energy can have very different barriers, and the search can miss a lower one. Between HfO₂, Hf₀.₅Zr₀.₅O₂ and ZrO₂ on one electrode, beyond the usual shift between those films, 30% of the barriers differed by over 0.25 eV (14% of their mean), and the worst by 2.5 eV, which can reverse the change on switching. So such a difference may come from the face that was found, and not from the film or electrode."], "members": [{"member": "Hf₀.₅Zr₀.₅O₂", "note": "Its cell has 79 Å², with an electrode strained by up to 2%. The film is reconstructed at the face that the polarisation points towards, which can move a barrier by several tenths of an eV.", "r²SCAN+rVV10": -0.83, "PBEsol": -0.68, "LDA": -0.59, "RPBE": -0.87}, {"member": "ZrO₂", "note": "Its cell has 80 Å², with an electrode strained by up to 3%. The film is reconstructed at the face that the polarisation points towards, which can move a barrier by several tenths of an eV.", "r²SCAN+rVV10": -0.76, "PBEsol": -0.62, "LDA": -0.56, "RPBE": -0.74}], "agreement": {"margin": 0.03, "all methods": {"on_each_member's_sign": {"agree": 2, "disagree": 0}, "on_each_pair's_order": {"agree": 0, "disagree": 0, "too_close_to_tell": 1}}, "PBEsol against r²SCAN+rVV10": {"on_each_member's_sign": {"agree": 2, "disagree": 0}, "on_each_pair's_order": {"agree": 1, "disagree": 0}, "mean_difference": 0.145, "mean_absolute_difference_as_percent_of_the_mean_size": 18.2, "mean_absolute_difference_in_changes_between_members_as_percent_of_their_mean_size": 14.3}, "LDA against r²SCAN+rVV10": {"on_each_member's_sign": {"agree": 2, "disagree": 0}, "on_each_pair's_order": {"agree": 0, "disagree": 0, "too_close_to_tell": 1}, "mean_difference": 0.22, "mean_absolute_difference_as_percent_of_the_mean_size": 27.7, "mean_absolute_difference_in_changes_between_members_as_percent_of_their_mean_size": 57.1}, "RPBE against r²SCAN+rVV10": {"on_each_member's_sign": {"agree": 2, "disagree": 0}, "on_each_pair's_order": {"agree": 1, "disagree": 0}, "mean_difference": -0.01, "mean_absolute_difference_as_percent_of_the_mean_size": 3.8, "mean_absolute_difference_in_changes_between_members_as_percent_of_their_mean_size": 85.7}}}]}